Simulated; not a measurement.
{"formula": "Ba2YGaTe5", "space_group": "Cmc2_1", "property": "the band gap as a Kohn–Sham gap plus an explicit derivative discontinuity", "method": {"name": "the GLLB-SC potential, starting from the crystal as relaxed in r²SCAN+rVV10", "program": "GPAW 26.7.0", "run_in": "GLLB-SC", "in_general": "Kuisma and colleagues' potential (2010) models exact exchange, and jumps when an electron is added. It runs self-consistently on the ground state's structure, in any antiferromagnetic order, without spin–orbit coupling. Against measured gaps (Tran and Blaha's list, 2017), at measured cells, ours err by 0.35 eV without bias for 29 common s–p semiconductors. They average 0.8 eV too high for 19 wide-gap insulators, and 0.9 too low for four copper(I) compounds. GPAW gives the levels and the discontinuity, and our own scripts find the band edges. Any check in JDFTx uses pseudopotentials from an atomic solver of our own, since it can't read GPAW's files."}, "structure": {"cell": {"a": 4.467, "b": 20.16, "c": 14.149}, "sites": [["Ba", "4a", 0, 0.1215, 0], ["Ba", "4a", 0, 0.1268, 0.3612], ["Y", "4a", 0, 0.204, 0.6625], ["Ga", "4a", 0, 0.4405, 0.2609], ["Te", "4a", 0, 0.0439, 0.653], ["Te", "4a", 0, 0.2969, 0.0175], ["Te", "4a", 0, 0.3126, 0.3168], ["Te", "4a", 0, 0.3518, 0.6795], ["Te", "4a", 0, 0.4984, 0.9207]], "relaxed_in": "r²SCAN+rVV10", "starting_structure": "a measured one from the Crystallography Open Database"}, "values": {"band_gap_in_GLLB-SC_in_eV": 1.0, "excess_of_the_least_direct_gap_over_the_band_gap_in_GLLB-SC_in_eV": 0}, "notes_on_the_results": {"notes": ["Band gap in GLLB-SC, by GPAW, on the structure that r²SCAN+rVV10 gave: 1.00 eV, direct, at Γ.", "The Kohn–Sham levels lie 0.70 eV apart, and the derivative discontinuity raises the empty ones by 0.31 eV.", "Band gap in r²SCAN+rVV10 itself, by our DFT code in the ground state: 0.70 eV, direct, at Γ."]}, "run_times": {"this_calculation": ["GPAW, GLLB-SC ground state and band-edge search (18 atoms, 40 k-points): 23 min on 16 vCPUs (AMD EPYC)."]}}